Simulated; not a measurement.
{"step": "NbBr5* + SiH3* → NbBr4* + SiH3Br*", "face": "NbSi₂(10-12)", "about": "Part of a network of reactions for the thermal atomic layer deposition of NbSi2 on itself. The slab was cut from the crystal at rev-vdW-DF2's lattice (a = 4.810, c = 6.607 Å), and is 7.6 Å thick, with its lowest 52% of atoms held and Si outermost. In rev-vdW-DF2 it had the lowest surface energy, by only 1 to 3%, of 24 endings of 6 low-index faces that aren't polar, each in its smallest cell, at chemical potentials midway between those of the film's equilibria with its two neighbouring solids. In rev-vdW-DF2's tests of this slab with Cl, CO and an adatom, a finer k-mesh than the energies' moved an energy of adsorption by up to 0.006 eV (0.5%), a wider cell (where the site was the same) by 0.01 eV (1.0%), and more held layers by 0.03 eV (2.5%), where the percentages are of those energies' mean size.", "method": "Plane-wave PAW DFT in our DFT code. rev-vdW-DF2 made the structures and vibrations, from starts that learned potentials proposed, and r²SCAN+rVV10, optB88-vdW and RPBE are single points on those structures. optB88-vdW is close kin to rev-vdW-DF2, so their agreement shows little, and RPBE has no dispersion, so it binds large fragments too weakly. A star marks what is adsorbed. Each fragment is alone in its cell on a clean face, where a film that grows is crowded and rough. Energies are electronic, with no zero-point energy unless they say so. The slab is Nb27Si60, with its lowest 45 atoms held, in a cell of 1.53 nm² by 25 Å, with a dipole correction. Its k-mesh is 2×2 shifted for structures and 3×3 shifted for energies, which are extrapolated from a Gaussian smearing of 0.2 eV. Each energy had a search for lower electronic states. rev-vdW-DF2's also tested for a magnet, and the other methods have spin only where it found one. Wavenumbers are with the slab held still, so by the reduced mass the stretch of a bond to one of its atoms is too low, by up to about half where that atom is much the lighter. Reactants and products are each at their lowest found, and apart, from runs that aren't among those timed here. For a metal complex that any cycle doses, a whole silane, H2, O2, O3 and N2O, that is only among the forms in which it lands from the gas. Atoms count as bonded within 1.22 times the sum of their covalent radii plus 0.1 Å, and hollows of different stacking aren't told apart.", "search": "The learned potential PET-MAD began 18 scans and 40 guesses with the bonds half made, and refined the lowest, which it also tried at 24 other places. Another learned potential climbed from 32 copies of the lowest tops. DFT tried 1 of the lowest paths, and a lower one may exist. Moves between sites and conformers are taken to be faster than the step. One calculator jumped between all these structures, which is the likely cause of any warning on its trajectory's energy.", "known_errors": ["Against 15 barriers of small molecules on Ru, Rh, Ir and NiAl, derived from measurements (three are those of functionals that match molecular beams, one of them RPBE), the mean absolute error was 0.41 eV (46% of the mean size) in rev-vdW-DF2, 0.50 (55%) in r²SCAN+rVV10, 0.35 (39%) in optB88-vdW and 0.16 (18%) in RPBE. On average rev-vdW-DF2 put the 7 from the gas 0.56 eV (77%) too low, the 5 splittings on the surface 0.29 eV (31%) too low and the 3 recombinations 0.28 eV (22%) too high. In rev-vdW-DF2, 29 differences between them of over 0.2 eV (0.87 on average) were 58% off, and 86% had the right sign. So rev-vdW-DF2 missed our pass mark (0.2 eV and 25%, with differences under 50% off and 85% right in sign). RPBE met it. Trends between faces are barely tested. No measured case had a halogen, a precursor or a large ligand, or was on Mo or a silicide.", "In all 26 whole reactions that were checked against tabulated enthalpies (of metal halides, carbonyls and RuO₄), all four methods put the way from the gaseous precursor to the film too far uphill, by a mean 1.6 to 1.9 eV a molecule (47% to 57% of the mean size). Their spread doesn't show this error, and how it's shared among the steps is unknown.", "A random 162 steps were searched again on PET-MAD alone, about three times as hard and from another seed. In rev-vdW-DF2 its top was over 0.1 eV lower (about 14% of a typical barrier) in 24, and that much higher in 11. Only 10 of the lower ones were converged saddles that lead to the products, and those were at most 0.5 eV lower.", "As a test of the program alone, VASP made r²SCAN+rVV10 single points on the same structures for 1099 steps of smaller fragments without spin. Its barriers differed from our DFT code's by a mean 0.004 eV (0.6% of their mean size), and by at most 0.03."], "outcome": "The top is a saddle that was converged on DFT's forces, with a negative curvature along its mode. DFT relaxations from its two sides gave the structures before and after it. Those could stop at 0.05 eV/Å, so either may be a shelf and no true minimum.", "top_above_the_reactants_eV": {"rev-vdW-DF2": 1.04, "r²SCAN+rVV10": 0.71, "optB88-vdW": 1.02, "RPBE": 1.11, "range": "0.40 eV, 41% of their mean size (0.33 eV without RPBE)"}, "reaction_energy_eV": {"rev-vdW-DF2": -0.23, "r²SCAN+rVV10": -0.23, "optB88-vdW": -0.08, "RPBE": -0.36, "range": "0.28 eV, 124% of their mean size (0.15 eV without RPBE)", "signs": "agree"}, "rates": {"about": "By transition-state theory, at kT/h over the highest in free energy of the top and the two sides, with no tunnelling, diffusion or count of equivalent paths. Where two fragments meet, a constant is per site, and is to be multiplied by both coverages. The adsorbate's atoms vibrate harmonically on a rigid slab, with imaginary modes and those under 50 cm⁻¹ raised to that, which understates the entropy of what is loosely bound.", "°C": [200, 300, 400], "forward": {"rev-vdW-DF2_zero_point_change_to_the_top_eV": -0.02, "rev-vdW-DF2_prefactor_over_the_top_at_300_°C_per_s": "5.8e+12", "log10_rate_constant_per_s": {"rev-vdW-DF2": [1.9, 3.8, 5.2], "r²SCAN+rVV10": [5.4, 6.7, 7.6], "optB88-vdW": [2.1, 4.0, 5.3], "RPBE": [1.1, 3.2, 4.6], "range": [4.3, 3.5, 3.0], "range_without_RPBE": [3.5, 2.9, 2.4]}}, "backward": {"rev-vdW-DF2_zero_point_change_to_the_top_eV": 0.0, "rev-vdW-DF2_prefactor_over_the_top_at_300_°C_per_s": "2.0e+12", "log10_rate_constant_per_s": {"rev-vdW-DF2": [-1.2, 1.2, 2.8], "r²SCAN+rVV10": [2.2, 4.0, 5.2], "optB88-vdW": [0.5, 2.6, 4.1], "RPBE": [-3.5, -0.7, 1.3], "range": [5.7, 4.7, 3.9], "range_without_RPBE": [3.4, 2.8, 2.4]}}}, "in_rev-vdW-DF2": {"apart": {"NbBr5*": "Nb to 2 Nb and 5 Si; Br to 1 Nb (×2); Br to 1 Si (×2)", "SiH3*": "Si to 1 Nb and 1 Si; H to 1 Nb", "NbBr4*": "Nb to 2 Nb and 5 Si; Br to 1 Si (×2); Br to 1 Nb (×2)", "SiH3Br*": "Si to 2 Nb and 1 Si; H to 1 Nb (×2)"}, "along_the_path": {"before": {"eV_against_the_top_on_the_structures_mesh": -0.78, "parting_Nb1–Br5_Å": 2.78, "forming_Br5–Si7_Å": 3.94, "bonded": "Nb to 2 Nb and 3 Si; Br to 1 Nb; Br to 1 Nb and 1 Si (×2); Br to 1 Si; Si to 1 Nb and 1 Si; H to 1 Nb"}, "top": {"eV_against_the_top_on_the_structures_mesh": 0.0, "parting_Nb1–Br5_Å": 3.37, "forming_Br5–Si7_Å": 2.74, "bonded": "Nb to 2 Nb and 3 Si; Br to 1 Nb (×2); Br to 1 Nb and 1 Si; Br to 1 Si; Si to 1 Nb and 1 Si; H to 1 Nb"}, "after": {"eV_against_the_top_on_the_structures_mesh": -0.03, "parting_Nb1–Br5_Å": 3.81, "forming_Br5–Si7_Å": 2.49, "bonded": "Nb to 2 Nb and 3 Si; Br to 1 Nb (×2); Br to 1 Nb and 1 Si; Br to 1 Si; Si to 1 Nb and 2 Si; H to 1 Nb"}}, "at_the_top": {"bonds_to_the_slab_Å": {"Nb1–Si(s)": [2.54, 2.57, 2.82], "Nb1–Nb(s)": [3.09, 3.5], "Br2–Nb(s)": [2.67], "Br4–Si(s)": [2.53], "Br4–Nb(s)": [2.85], "Br5–Nb(s)": [2.81], "Br6–Si(s)": [2.53], "Si7–Nb(s)": [2.64], "Si7–Si(s)": [2.76], "H10–Nb(s)": [1.98]}, "own_bonds_Å": {"Nb1–Br2": 2.69, "Nb1–Br3": 2.54, "Nb1–Br4": 2.77, "Nb1–Br6": 2.77, "Br5–Si7": 2.74, "Si7–H8": 1.5, "Si7–H9": 1.5, "Si7–H10": 1.65}, "bader_charge_e": -1.23, "bader_charges_e": {"Nb1": 1.27, "Br2": -0.5, "Br3": -0.5, "Br4": -0.48, "Br5": -0.49, "Br6": -0.48, "Si7": 1.81}, "work_function_eV": {"clean": 4.98, "with_it": 5.18}, "d_band_centre_of_the_bonded_atoms_when_clean_eV": 0.64, "largest_move_of_a_slab_atom_Å": 1.17, "wavenumbers_cm-1": "30i 44 46 53 54 78 79 91 103 111 118 122 130 131 139 147 154 201 206 248 261 388 494 634 688 939 1203 1338 2100 2109", "structure_Å": "Nb1 0.00 0.00 1.31; Br2 -2.16 -1.46 2.00; Br3 0.51 0.17 3.79; Br4 -0.89 2.58 1.79; Br5 2.45 2.29 1.56; Br6 1.16 -2.47 1.75; Si7 3.52 4.80 1.79; H8 4.62 4.18 2.58; H9 2.54 5.33 2.80; H10 4.26 6.17 1.25; Si(s) -0.17 -0.31 -1.48; Nb(s) -2.60 -1.31 -0.63; Nb(s) 0.66 2.34 -0.59; Si(s) 2.01 -0.12 -0.24; Si(s) -1.82 1.16 -0.09; Si(s) 2.49 -2.77 -0.39; Nb(s) 3.84 5.77 -0.64; Si(s) 1.45 4.85 -0.04"}}, "notes_on_the_results": {"doubts": ["The top moves an atom of the slab by 1.17 Å, so it doesn't simply lie on the face as that was cut."]}, "run_times": ["a search for a fragment's poses with the learned potential PET-MAD (93 atoms): 1,424 s on 16 vCPUs (Intel Xeon).", "a search for a step's saddles with the learned potential PET-MAD (97 atoms): 1,765 s on 16 vCPUs (Intel Xeon).", "rev-vdW-DF2 search for a saddle and its ends in our DFT code, with the learned potential PET-MAD choosing the steps (97 atoms): 2,949 s on 16 vCPUs (Intel Xeon).", "rev-vdW-DF2 relaxation of a slab in our DFT code (87 atoms): 33 s on 16 vCPUs (AMD EPYC).", "rev-vdW-DF2 single point on a slab in our DFT code, with a search for lower electronic states, 3 runs (87 to 97 atoms): 16 to 1,385 s each on 16 vCPUs (AMD EPYC, Intel Xeon).", "r²SCAN+rVV10 single point on a slab in our DFT code, with a search for lower electronic states, 2 runs (87 to 97 atoms): 89 to 178 s each on 16 vCPUs (AMD EPYC).", "optB88-vdW single point on a slab in our DFT code, with a search for lower electronic states, 2 runs (87 to 97 atoms): 48 to 92 s each on 16 vCPUs (AMD EPYC, Intel Xeon).", "RPBE single point on a slab in our DFT code, with a search for lower electronic states, 2 runs (87 to 97 atoms): 24 to 86 s each on 16 vCPUs (AMD EPYC).", "searches for saddles and their ends with a learned potential, and not DFT (97 atoms): 27 s on one shared H100.", "rev-vdW-DF2 force constants of an adsorbate by finite differences in our DFT code, 2 runs (97 atoms): 481 to 883 s each on 16 vCPUs (AMD EPYC, Intel Xeon)."]}